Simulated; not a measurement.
{"formula": "MgCdO2", "space_group": "R-3m", "property": "lattice thermal conductivity", "of": {"temperature_K": 300}, "method": {"name": "the phonons' Boltzmann equation with three-phonon, four-phonon and isotope scattering, and wave-like tunnelling between branches, on forces from r²SCAN", "program": "The DFT code, phono3py 4.13 and FourPhonon 1.3, with our own scripts for the force constants", "known_error": "In our test of r²SCAN near 300 K on 44 crystals that are bonded in three dimensions, it lay typically 13% above single crystals' measured values and 50% above polycrystals', and one in ten was off by a factor of 2."}, "notes": ["Mg and Cd are ordered here on sites with like surroundings, over which a real sample may mix them at random. The conductivity is the ordered model's. Scattering by disorder is left out, so the disordered alloy's may be several times lower, above all where it mixes unlike masses.", "The conductivity is a mean over directions, for the perfect lattice as it is at 0 K, whether or not that survives to this temperature.", "The force constants were fitted to the forces in 108 randomly displaced supercells, with Born charges found by perturbation theory with r²SCAN.", "The strongest bonds set the cubic forces' share, which says little of a loosely held atom.", "The carriers' medians are weighted by the heat that each mode carries, and that of the free path needn't be the product of the other two. These medians follow whichever modes still carry the heat, so more scattering can raise them.", "Branches are counted from the lowest at each wavevector.", "The phonons' mesh has 3,249 wavevectors, and a listed mode's share of the heat is that of all its equivalent wavevectors together. The modes nearest Γ also stand for the longer waves that the mesh misses, so their shares, and those of the lowest frequencies, depend on the mesh.", "Tunnelling between branches is in the conductivity, and is left out of the shares of the heat and of the medians.", "The grains' walls are taken to scatter every phonon. The values by axis within one grain have the bulk crystal's tunnelling.", "Wavevectors q are in the reciprocal axes of the conventional cell.", "The remaining notes are on the crystal's structure and ground state.", "The gap of an oxide of Zn, Cd, In or tetravalent Sn in r²SCAN is often half the real one."], "structure": {"cell": {"a": 3.139, "c": 15.717}, "sites": [["Mg", "3a", 0, 0, 0], ["Cd", "3b", 0, 0, 0.5], ["O", "6c", 0, 0, 0.2604]], "relaxed_in": "r²SCAN", "starting_structure": "a calculated one from the Open Quantum Materials Database"}, "values": {"conductivity_W_per_m_K": 8.7, "conductivity_by_axis_W_per_m_K": {"a": 9.1, "b": 9.1, "c": 8.1}, "isotopically_pure_conductivity_W_per_m_K": 9.0, "conductivity_in_100_nm_grains_W_per_m_K": 6.3, "conductivity_by_axis_within_one_100_nm_grain_W_per_m_K": {"a": 7.1, "b": 7.1, "c": 4.8}, "frequency_below_which_heat_is_carried_in_100_nm_grains_cm-1": {"50%": 115, "90%": 327}, "percent_of_heat_by_the_lowest_three_branches_in_100_nm_grains": 67, "lattice_thermal_diffusivity_mm2_per_s": 2.8, "isochoric_heat_capacity_MJ_per_m3_K": 3.07, "heat_carriers": {"median_free_path_nm": 20, "median_speed_km_per_s": 3.1, "median_lifetime_ps": 6.4, "percent_of_heat_capacity_that_carries_half_the_heat": 1.8}, "frequency_below_which_heat_is_carried_cm-1": {"50%": 94, "90%": 308}, "percent_of_heat_by_frequency_cm-1": {"0 to 50": 23, "50 to 100": 33, "100 to 150": 18, "150 to 200": 5, "200 to 250": 5, "250 to 300": 5, "300 to 350": 7, "over 350": 5}, "percent_of_heat_by_branch": {"1": 15, "2": 31, "3": 29, "4": 6, "5": 7, "6": 2, "7 to 12": 9}, "modes_that_carry_the_most_heat": [{"branch": 3, "at": "q = (0, 0, 1/3)", "equivalent_wavevectors": 2, "frequency_cm-1": 48, "speed_km_per_s": 6.7, "lifetime_ps": 73, "percent_of_heat": 4.7}, {"branch": 3, "at": "q = (1/19, 0, 0)", "equivalent_wavevectors": 6, "frequency_cm-1": 40, "speed_km_per_s": 6.1, "lifetime_ps": 26, "percent_of_heat": 3.3}, {"branch": 1, "at": "q = (1/19, 0, 1/3)", "equivalent_wavevectors": 6, "frequency_cm-1": 34, "speed_km_per_s": 3.3, "lifetime_ps": 83, "percent_of_heat": 3.1}, {"branch": 2, "at": "q = (0, 1/19, 1/3)", "equivalent_wavevectors": 6, "frequency_cm-1": 35, "speed_km_per_s": 3.6, "lifetime_ps": 70, "percent_of_heat": 3.0}, {"branch": 3, "at": "q = (0, 1/19, 1/3)", "equivalent_wavevectors": 6, "frequency_cm-1": 61, "speed_km_per_s": 6.0, "lifetime_ps": 23, "percent_of_heat": 2.7}, {"branch": 2, "at": "q = (1/19, 0, 0)", "equivalent_wavevectors": 6, "frequency_cm-1": 23, "speed_km_per_s": 3.5, "lifetime_ps": 38, "percent_of_heat": 1.6}, {"branch": 2, "at": "q = (2/19, 0, 1/3)", "equivalent_wavevectors": 6, "frequency_cm-1": 51, "speed_km_per_s": 3.2, "lifetime_ps": 56, "percent_of_heat": 1.5}, {"branch": 2, "at": "q = (1/19, 1/19, 0)", "equivalent_wavevectors": 6, "frequency_cm-1": 40, "speed_km_per_s": 3.4, "lifetime_ps": 43, "percent_of_heat": 1.3}], "heat_capacity_weighted_anharmonic_linewidth_percent_of_frequency": 2.5, "cubic_forces_at_classical_thermal_displacements_percent_of_harmonic": 17, "four_phonon_percent_of_heat_carrying_phonons_scattering": 8, "tunnelling_percent_of_conductivity": 4}, "ground_state": {"method": "r²SCAN", "program": "dft", "energy_above_hull_meV_per_atom": 59, "magnetic_order": "none"}, "notes_on_the_results": {"notes": ["The conductivity would be 9% higher without four-phonon scattering, and 2% lower in the relaxation-time approximation.", "Our own correction for the longest sound waves, which phono3py's mesh samples poorly, gives 10% of the conductivity.", "Tunnelling isn't calculated again for the mean values without four-phonon scattering, with one isotope of each element and in grains, but is held at 0.33 W/(m K).", "By the fitted force constants, the lowest optical mode at Γ is 161 cm⁻¹, moving the atoms mostly perpendicular to c, with 45% of its kinetic energy on Mg, 32% on Cd and 23% on O; and the lowest mode of the waves that double the cell, at q = (0, 0, 3/2), is 82 cm⁻¹, moving the atoms mostly perpendicular to c, with 97% of its kinetic energy on Cd.", "A separate calculation of its harmonic spectrum, by frozen waves, found no imaginary mode at its own wavevectors."]}, "run_times": {"this_property": ["Drawing of randomly displaced supercells: 2 s on 4 vCPUs (AMD EPYC).", "r²SCAN single point, 112 runs: from 5 s (16 atoms, 2×2×2 k-mesh) to 25 s (32 atoms, 24 k-points) on 4 vCPUs (AMD EPYC), summing to 20 min.", "r²SCAN DFPT permittivity and Born charges with their ground state (4 atoms, 432 k-points, further k-points of its own for the field's response): 19 s on 4 vCPUs (AMD EPYC).", "phono3py and FourPhonon, phonon Boltzmann transport with three-phonon scattering and randomly sampled four-phonon processes, after a fit of force constants to given forces (4 atoms, 3,249 three-phonon q-points): 2.3 min on 16 vCPUs (AMD EPYC).", "Together these used 2.0 vCPU-hours."]}}